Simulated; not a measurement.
{"formula": "Au2AgSb", "space_group": "Pmc2_1", "property": "Bader charges", "method": {"name": "r²SCAN, with Bader's analysis of the density", "program": "our DFT code", "known_error": "In our tests on over 100 crystals, our DFT code's and VASP's mean charges of an element differed by 0.01 e in the median, and by about 0.3 e at most, in perchlorates, where our DFT code's match a calculation with all the electrons."}, "notes": ["Sites are numbered by element in the order of the structure's list, and are given only where an element's atoms differ by 0.05 e or more.", "A Bader charge is not an oxidation state: in a salt it's usually smaller, and in an alloy it also counts how the atoms share the space.", "Our own script averages the atoms' charges, and gives any maximum of the density on a bond between two like atoms of a non-metal or metalloid to those atoms.", "Electrons between the atoms, as in an electride, count as an atom's unless the density has a maximum there.", "The values leave out spin–orbit coupling."], "structure": {"cell": {"a": 4.526, "b": 6.136, "c": 5.763}, "sites": [["Au", "2a", 0, 0.0351, 0], ["Au", "2b", 0.5, 0.3002, 0.008], ["Ag", "2a", 0, 0.4672, 0.2768], ["Sb", "2b", 0.5, 0.2281, 0.5204]], "relaxed_in": "r²SCAN", "starting_structure": "a calculated one from the Alexandria database"}, "values": {"mean_charges_e": {"Au": -0.34, "Ag": 0.19, "Sb": 0.48}, "charges_of_unlike_sites_e": {"Au1": -0.27, "Au2": -0.4}, "mean_basin_volumes_Å3": {"Au": 20.7, "Ag": 17.3, "Sb": 21.3}}, "ground_state": {"method": "r²SCAN", "program": "our DFT code", "energy_above_hull_meV_per_atom": 101, "magnetic_order": "none"}, "run_times": {"this_property": ["Our DFT code, r²SCAN single point with Bader charges (8 atoms, 588 k-points): 80 s on 4 vCPUs (Intel Xeon)."]}}